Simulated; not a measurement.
{"formula": "AgTaS3", "space_group": "Cmcm", "property": "orbital make-up of the electronic states", "method": {"name": "r²SCAN, with Löwdin's projections of the states", "program": "our DFT code", "known_error": "In our tests on 61 crystals, our DFT code and VASP agreed within 0.05 eV on a centre and 1 point on a share nine times in ten, but another choice of orbitals often changes a share by 10 to 60% of itself, and typically moves a centre by 0.1 eV, or by 0.3 for an early metal's d and 0.7 for a metal's p."}, "notes": ["Our DFT code projects the states on free atoms' orbitals, made orthogonal by Löwdin's method, and our own script averages over energy, so counts and shares are approximate.", "A shell's centre is the mean energy of the middle 80% of its filled states, over all its element's atoms, and its marks are the means around their 10% and 90% points. Its count includes its share of the bonds, so a formally empty shell has one too.", "Energies are from the Fermi level, and states are counted down to −12 eV, or −17 for Ta 5d and S 3p. A shell may have gaps between its marks, so its centre is a mean and needn't be a level. Weight in a distant band can pull a mark far out, and the centre too.", "Densities of states are of both spins, and are converged to about 5%, except beside narrow peaks and in dips. Those at the Fermi level are averaged over about 0.1 eV, so beside a steep edge they take in its tail.", "The rest of the states lies in shells that aren't named, such as most elements' outer s, or in no orbital, as between the atoms. Most metals' empty p shells aren't projected on, so their neighbours' counts and shares take in part of that weight.", "These states are calculated without spin–orbit coupling, which would split Ta 5d.", "The remaining notes are on the crystal's structure and ground state.", "r²SCAN puts Cu's and Ag's filled d levels too high, so such a compound's gap is typically 0.6 to 1.1 eV too narrow, and can close."], "structure": {"cell": {"a": 3.387, "b": 14.135, "c": 7.781}, "sites": [["Ag", "4a", 0, 0, 0], ["Ta", "4c", 0, 0.2627, 0.25], ["S", "4c", 0, 0.8963, 0.25], ["S", "8f", 0, 0.3266, 0.5707]], "relaxed_in": "r²SCAN", "starting_structure": "a measured one from the Crystallography Open Database"}, "values": {"filled_shells": {"Ag 4d": {"electrons_per_atom": 9.8, "centre_eV": -3.87, "lower_mark_eV": -5.2, "upper_mark_eV": -2.4}, "Ta 5d": {"electrons_per_atom": 3.6, "centre_eV": null, "lower_mark_eV": null, "upper_mark_eV": -1.6}, "S 3p": {"electrons_per_atom": 4.5, "centre_eV": -3.9, "lower_mark_eV": -6.5, "upper_mark_eV": -1.4}}, "states_at_the_fermi_level_per_eV_per_atom": 0.012, "mean_states_per_eV_per_atom_in_ranges_from_the_fermi_level": {"−1.5 to 0 eV": 0.34, "−0.3 to 0 eV": 0.022, "0 to 0.3 eV": 0.02, "0 to 1.5 eV": 0.2}, "shares_at_the_fermi_level_percent": {"S 3p": 44, "Ta 5d": 35, "Ag 4d": 9, "the rest": 12}, "states_at_the_fermi_level_per_eV_per_atom_of_its_element": {"Ag 4d": 0.006, "Ta 5d": 0.022, "S 3p": 0.009}}, "ground_state": {"method": "r²SCAN", "program": "our DFT code", "energy_above_hull_meV_per_atom": 0, "magnetic_order": "none"}, "notes_on_the_results": {"notes": ["Part of Ta 5d lies far down, among the s bands, which pull its lower mark down to −11.2 eV, and can pull its centre too, which comes out at −4.35 eV, so neither is given as a value.", "Within 1.5 eV of the Fermi level the density of states, per eV and atom and averaged over about 0.1 eV, is highest (0.77) at the lower end of that range. Within 1.5 eV of the Fermi level it is lowest (0.010) at +0.05 eV."]}, "run_times": {"this_property": ["Our DFT code, r²SCAN single point with density of states (10 atoms, 605 k-points, 3,600-point k-mesh for the density of states): 23 s on 16 vCPUs (AMD EPYC)."]}}